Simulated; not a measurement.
{"formula": "La2MgTiO6", "space_group": "P2_1/c", "property": "an insulator's optical gap, which is its quasiparticle gap less the exciton's binding", "method": {"name": "G₀W₀ with the Bethe–Salpeter equation, starting from the crystal as relaxed in r²SCAN", "program": "dft", "as_run": ["Optical gap by G₀W₀ and the Bethe–Salpeter equation, in the DFT code, from r²SCAN's states on its structure from r²SCAN. Spin–orbit coupling, phonons and the ions' screening are left out. G₀W₀'s gap includes the effect of the self-energy's off-diagonal terms."], "by_quantity": ["optical gap: G₀W₀ and the Bethe–Salpeter equation, for the lowest exciton, which may be dark or indirect"], "in_general": "The lowest singlet exciton's binding energy is taken off G₀W₀'s gap from r²SCAN. Spin–orbit coupling, phonons and the ions' screening are left out. The result missed 45 measured optical gaps above 3 eV by 0.4 eV on average, against HSE06's 0.8. It averaged 0.3 eV too low above 5 eV. Those tests extrapolated the basis, where this calculation takes the DFT code's correction for it, and their errors needn't hold where compact d or f levels form a band edge. None of these tests had the self-energy's off-diagonal terms. The DFT code calculates the quasiparticle levels and solves the equation. Our own scripts extrapolate both in k-points, apply the DFT code's correction for the incomplete basis and the effect of its off-diagonal terms, subtract the binding from the gap, and use the Wannier–Mott formula for an exciton that is too wide.", "caveats": ["No parameter was fitted to measurement, but r²SCAN is G₀W₀'s usual start here because it came nearest to measured gaps in tests, which may have included this crystal."]}, "caution": "Some of these results are doubtful; see the notes after them.", "structure": {"cell": {"a": 5.558, "b": 5.588, "c": 9.624, "beta": 125.19}, "sites": [["La", "4e", 0.2562, 0.0323, 0.7495], ["Mg", "2a", 0, 0, 0], ["Ti", "2d", 0.5, 0, 0.5], ["O", "4e", 0.1795, 0.0172, 0.257], ["O", "4e", 0.2632, 0.7084, 0.0403], ["O", "4e", 0.3342, 0.221, 0.042]], "relaxed_in": "r²SCAN", "starting_structure": "a measured one from the Crystallography Open Database"}, "values": {"optical_gap_by_G₀W₀_and_the_Bethe–Salpeter_equation_in_eV": 4.42, "energy_of_the_lowest_direct_exciton_by_G₀W₀_and_the_Bethe–Salpeter_equation_in_eV": 4.42, "excess_of_the_least_direct_gap_over_the_band_gap_by_G₀W₀_before_the_exciton_in_eV": 0, "binding_energy_of_the_exciton_that_the_optical_gap_counts_in_eV": 0.8, "band_gap_by_G₀W₀_before_the_exciton_in_eV": 5.22, "is_found_to_have_a_dark_or_weak_lowest_exciton_with_no_bright_line_within_0.4_eV_(counted_as_no_if_its_brightness_isn't_calculated)": false}, "notes_on_the_results": {"notes": ["Optical gap by G₀W₀ and the Bethe–Salpeter equation, in the DFT code, from r²SCAN's states on its structure from r²SCAN. Spin–orbit coupling, phonons and the ions' screening are left out. G₀W₀'s gap includes the effect of the self-energy's off-diagonal terms.", "Band gap by G₀W₀: 5.22 eV, direct, at Γ. Other k-points, in another valley or along a flat band, lie so near an edge in energy that whether the gap is direct is too close to tell. Taken at face value, the valence band is 0.04 eV lower at a point near k = (0.25, 0, −0.25) than at Γ. Here k is in the reciprocal axes of the conventional cell. The band gap includes −0.09 eV from the DFT code's correction for its incomplete basis, and −0.09 eV from the self-energy's off-diagonal terms, which let the bands mix. The Bethe–Salpeter equation is solved without either, and the binding energy is then adjusted by a rough estimate of their effect.", "On r²SCAN's bands, all moved by one shift, the equation binds the lowest singlet exciton by 0.81 eV below the least direct gap, with an electronic permittivity of 4.47 in the random-phase approximation, after numerical corrections to the 0.79 and 0.79 eV that meshes of 48 and 72 k-points give. On G₀W₀'s own levels, by a run on a coarse mesh, that becomes 0.80 eV.", "The lowest singlet is dark, with an oscillator strength under 0.0001 per nm³. It sets the optical gap all the same, since it can still absorb a little, by itself or with a phonon. The first bright line lies about 67 meV above it.", "Optical gap: 4.42 eV, with a numerical error of about 0.26 eV. That error's share from the basis isn't measured for this crystal, but is taken as 40% of G₀W₀'s correction for it, and at least 0.25 eV.", "r²SCAN can mix the empty f levels of La with the d levels, which the off-diagonal terms can undo. Any remark on the bands' order is for the states before they mix.", "The compact d and f levels of La and Ti converge very slowly with the basis in GW, so where they form a band edge, the gap rests on the DFT code's correction for that basis, and may be off by a few tenths of an eV. But its accuracy isn't established for Ti, where the error may be larger.", "The self-energy's off-diagonal terms, which G₀W₀ usually leaves out, are included here."], "on_the_method": {"caveats": ["The compact d and f levels of La and Ti converge very slowly with the basis in GW, so where they form a band edge, the gap rests on the DFT code's correction for that basis, and may be off by a few tenths of an eV. But its accuracy isn't established for Ti, where the error may be larger.", "The self-energy's off-diagonal terms, which G₀W₀ usually leaves out, are included here."], "uncertainty_of_the_calculation": {"optical gap": "0.26 eV"}}}, "run_times": {"this_calculation": ["G₀W₀@r²SCAN quasiparticle energies with their ground state (20 atoms, 8 k-points, 635 bands, 100 eV screening cutoff): 6.2 min on 4 vCPUs (Intel Xeon).", "G₀W₀@r²SCAN quasiparticle energies with their ground state (20 atoms, 32 k-points, 635 bands, 100 eV screening cutoff): 12 min on 16 vCPUs (AMD EPYC).", "G₀W₀@r²SCAN quasiparticle energies without the basis correction, with their ground state (20 atoms, 32 k-points, 635 bands, 100 eV screening cutoff): 8.9 min on 4 vCPUs (Intel Xeon).", "G₀W₀@r²SCAN quasiparticle energies with the basis correction, with their ground state (20 atoms, 32 k-points, 472 bands, 100 eV screening cutoff): 2.9 min on 4 vCPUs (Intel Xeon).", "G₀W₀@r²SCAN quasiparticle energies with the basis correction and off-diagonal terms, with their ground state (20 atoms, 32 k-points, 597 bands, 100 eV screening cutoff): 28 min on 4 vCPUs (Intel Xeon).", "r²SCAN single point with band energies (20 atoms, 36 k-points, bands at 8 k-points): 36 s on 4 vCPUs (Intel Xeon).", "r²SCAN single point with band energies, 2 runs (20 atoms, 150 k-points): 9 s (bands at 22 k-points) and 14 s (bands at 53 k-points) on 16 vCPUs (AMD EPYC).", "r²SCAN DFPT permittivity and Born charges with their ground state (20 atoms, 60 k-points): 1.9 min on 16 vCPUs (AMD EPYC).", "BSE@r²SCAN singlet and triplet excitons with their ground state and RPA screening, 5 runs (20 atoms): from 36 s (24 k-points, 18 valence and 12 conduction bands, 196 empty bands in the screening, 50 eV screening cutoff) to 10 min (24 k-points, 36 valence and 37 conduction bands, 640 empty bands in the screening, 110 eV screening cutoff) on 16 vCPUs, summing to 18 min.", "BSE@G₀W₀@r²SCAN singlet exciton with its quasiparticle energies and ground state (20 atoms, 48 k-points, 18 valence and 12 conduction bands, 555 empty bands in the screening, 100 eV screening cutoff): 38 min on 16 vCPUs (Intel Xeon).", "Together these used 22 vCPU-hours."]}}